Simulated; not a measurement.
{"material": "amorphous Lu₀.₆Ta₀.₄O₁.₁₆N₀.₅ on GaN", "family": "amorphous insulators on GaN and silicon carbide", "design": {"channel": "GaN", "host": "Lu", "guest": "Ta", "share": 0.4, "nitrogen": 0.3}, "what": "one cell of amorphous Lu₀.₆Ta₀.₄O₁.₁₆N₀.₅", "formula": "Lu24Ta16N20O46", "method": "Quenched from the melt with the learned potential PET-MAD, which also gave the vibrations, and relaxed with its cell in r²SCAN (our DFT code). The gap with vibrations is from one snapshot, so its difference from the gap at rest is noisy. A gap is at Γ. It passes over one filled level for every 20 anions, and up to as many empty ones that are spread over fewer than ten atoms. The optical permittivity is from r²SCAN in VASP.", "check_against_measurements": {"summary": "Barriers for holes were compared with 18 photoemission values from three groups, mostly of simple oxides on GaN. A change of insulator within one group's values was 0.63 eV off, against 1.03 eV for predicting no change, but among the metal oxides alone it was hardly better than predicting no change. Barriers for electrons failed the same check (1.6 eV off, no better than no change), and oxynitrides, the interface's own dipole and the other properties are unchecked.", "properties": {"barrier for holes": {"bar": "missed, with an error in a change of 0.63 eV, where 0.5 was allowed and predicting no change gives 1.03", "least_change_taken_as_resolved": "0.65 eV"}}, "failed": {"barrier for electrons": "an error in a change of 1.63 eV, against a bar of 0.50 and 1.60 for predicting no change"}}, "known_limit": "Against 12 measured cases on GaN and SiC, ten of this method's conduction edges were within about 0.8 eV, as often high as low. MgO's was about 3 eV too low, and that of an oxide of Al and Ti 1.5 eV too high. So a change in the barrier for electrons between insulators was no better than predicting none.", "caveats": ["By our own rule, a cell is partly crystallised if its cations' strongest Bragg peak is over half a perfect crystal's. Glassy ones have 0.15 to 0.4 of it, and some lie between.", "The hybrid's gaps of these glasses can miss those of real films by about 2 eV either way. Silica's is 9.9 eV against a measured 8.9 (Afanas'ev and Stesmans, 2000), and MgO's barriers on GaN are 2.3 eV for holes and 0.1 for electrons, against a measured 1.2 and 2.8 (Supardan and colleagues, 2019)."], "quench_ps": 13.8, "partly_crystallised": false, "density_g_cm3": 9.275, "optical_permittivity_zz": 4.785, "gap_ev": {"r2scan": 2.793, "hse06": 3.597, "dielectric_dependent_pbe0": 4.034, "dielectric_dependent_pbe0_with_vibrations": 3.962}, "cations": {"Lu": {"anions_around": 6.458, "median_bond_angstrom": 2.265}, "Ta": {"anions_around": 5.562, "median_bond_angstrom": 1.98}}, "largest_force_left_ev_angstrom": 0.032, "structure_from_learned_potential": {"lattice_angstrom": [[11.369, 0.0, 0.0], [0.0, 11.369, 0.0], [0.0, 0.0, 11.369]], "sites_fractional": [["O", 0.8436, 0.0285, 0.9617], ["O", 0.1302, 0.6997, 0.7606], ["O", 0.0646, 0.4389, 0.9125], ["O", 0.7449, 0.737, 0.8077], ["O", 0.297, 0.0111, 0.8477], ["O", 0.0641, 0.2306, 0.6803], ["Lu", 0.4777, 0.3092, 0.6333], ["Lu", 0.353, 0.243, 0.231], ["Ta", 0.6299, 0.7843, 0.927], ["Lu", 0.4161, 0.0731, 0.4709], ["Lu", 0.1038, 0.9375, 0.4683], ["Lu", 0.8884, 0.8442, 0.7249], ["Lu", 0.2354, 0.0612, 0.0325], ["N", 0.5475, 0.4817, 0.7348], ["O", 0.6913, 0.6017, 0.4694], ["O", 0.1912, 0.1617, 0.1871], ["Lu", 0.955, 0.3902, 0.5806], ["N", 0.7113, 0.3643, 0.308], ["O", 0.1057, 0.3451, 0.4602], ["Ta", 0.4908, 0.0045, 0.1372], ["O", 0.3154, 0.5075, 0.866], ["O", 0.6234, 0.4138, 0.9731], ["Ta", 0.6585, 0.4197, 0.137], ["Lu", 0.4403, 0.5238, 0.2908], ["O", 0.2778, 0.1948, 0.4042], ["O", 0.2426, 0.7942, 0.9296], ["N", 0.6021, 0.1992, 0.8511], ["O", 0.2786, 0.4163, 0.311], ["O", 0.7496, 0.8182, 0.5851], ["Ta", 0.3842, 0.7474, 0.5262], ["Ta", 0.176, 0.1989, 0.5405], ["Lu", 0.6916, 0.6283, 0.6562], ["O", 0.5091, 0.3497, 0.1696], ["Ta", 0.4311, 0.5919, 0.7606], ["O", 0.3125, 0.5833, 0.6171], ["O", 0.0609, 0.7711, 0.3941], ["N", 0.1099, 0.6738, 0.118], ["O", 0.9096, 0.4968, 0.4365], ["Lu", 0.4556, 0.316, 0.9668], ["O", 0.9577, 0.6951, 0.9418], ["O", 0.9403, 0.1818, 0.172], ["N", 0.5991, 0.9424, 0.8534], ["Ta", 0.7488, 0.9831, 0.3043], ["Lu", 0.3824, 0.7467, 0.048], ["O", 0.6857, 0.833, 0.3258], ["Ta", 0.091, 0.7915, 0.9966], ["N", 0.2254, 0.8039, 0.5685], ["Lu", 0.9604, 0.3119, 0.0157], ["N", 0.9513, 0.6931, 0.6132], ["N", 0.7987, 0.0397, 0.715], ["Lu", 0.878, 0.0787, 0.5352], ["N", 0.0874, 0.9347, 0.0905], ["O", 0.8543, 0.2459, 0.8622], ["Ta", 0.2717, 0.4466, 0.4854], ["N", 0.706, 0.0865, 0.4325], ["O", 0.3453, 0.9163, 0.1187], ["O", 0.0515, 0.1226, 0.4382], ["N", 0.3662, 0.2512, 0.808], ["N", 0.8349, 0.6535, 0.2623], ["N", 0.4863, 0.0855, 0.6539], ["Lu", 0.8728, 0.7564, 0.4418], ["N", 0.4988, 0.6906, 0.8979], ["N", 0.5683, 0.829, 0.0964], ["O", 0.4402, 0.0707, 0.2789], ["O", 0.8225, 0.4311, 0.0839], ["O", 0.0158, 0.9657, 0.6304], ["Lu", 0.0756, 0.2672, 0.284], ["Lu", 0.1894, 0.6736, 0.298], ["Lu", 0.9805, 0.1031, 0.8017], ["Ta", 0.4409, 0.1022, 0.8135], ["N", 0.6154, 0.5696, 0.2069], ["O", 0.0949, 0.4921, 0.6682], ["Lu", 0.7099, 0.3594, 0.8016], ["Ta", 0.9558, 0.0374, 0.0879], ["O", 0.059, 0.1464, 0.9678], ["Lu", 0.5928, 0.9076, 0.6403], ["O", 0.2962, 0.3327, 0.0593], ["Lu", 0.2074, 0.3716, 0.7814], ["O", 0.8943, 0.9417, 0.4078], ["N", 0.4398, 0.1222, 0.033], ["O", 0.4655, 0.8928, 0.4948], ["Lu", 0.2051, 0.4885, 0.055], ["Ta", 0.7137, 0.0728, 0.8556], ["O", 0.3372, 0.5956, 0.1454], ["Lu", 0.9338, 0.5893, 0.1067], ["O", 0.8619, 0.9397, 0.1832], ["N", 0.2809, 0.3248, 0.6057], ["O", 0.8323, 0.4855, 0.7192], ["O", 0.5166, 0.2356, 0.4514], ["O", 0.4365, 0.4498, 0.4718], ["O", 0.2398, 0.0455, 0.5725], ["O", 0.656, 0.0474, 0.1827], ["Ta", 0.1175, 0.6635, 0.5941], ["O", 0.1529, 0.5687, 0.4506], ["O", 0.0513, 0.4177, 0.1562], ["O", 0.6692, 0.3161, 0.6055], ["Lu", 0.9814, 0.5743, 0.8003], ["Ta", 0.6818, 0.7235, 0.1848], ["Lu", 0.1952, 0.8869, 0.7505], ["N", 0.5058, 0.7216, 0.656], ["N", 0.3715, 0.6814, 0.3741], ["O", 0.8549, 0.2578, 0.4956], ["Ta", 0.774, 0.5212, 0.3563], ["O", 0.7529, 0.7014, 0.0388], ["O", 0.0339, 0.9115, 0.8499], ["Ta", 0.6837, 0.257, 0.4481]]}, "structure_after_r2scan": {"lattice_angstrom": [[11.309, -0.076, 0.065], [-0.076, 11.355, 0.271], [0.065, 0.271, 11.315]], "sites_fractional": [["O", 0.842, 0.0173, 0.9607], ["O", 0.1175, 0.7148, 0.7441], ["O", 0.0644, 0.4314, 0.9123], ["O", 0.7312, 0.7418, 0.7897], ["O", 0.2932, 0.0154, 0.8566], ["O", 0.0716, 0.2321, 0.6937], ["Lu", 0.4809, 0.3229, 0.6276], ["Lu", 0.3499, 0.2427, 0.2353], ["Ta", 0.6292, 0.781, 0.923], ["Lu", 0.4234, 0.0724, 0.4786], ["Lu", 0.1158, 0.9442, 0.4576], ["Lu", 0.9017, 0.834, 0.7311], ["Lu", 0.2317, 0.0561, 0.044], ["N", 0.5494, 0.481, 0.7424], ["O", 0.7054, 0.6244, 0.4712], ["O", 0.1853, 0.145, 0.2035], ["Lu", 0.954, 0.3845, 0.5805], ["N", 0.7131, 0.3699, 0.3104], ["O", 0.1061, 0.3411, 0.459], ["Ta", 0.4902, 0.0063, 0.1423], ["O", 0.3129, 0.5034, 0.8679], ["O", 0.6275, 0.4115, 0.979], ["Ta", 0.6568, 0.4293, 0.1449], ["Lu", 0.4437, 0.5335, 0.2868], ["O", 0.2794, 0.1842, 0.4127], ["O", 0.2466, 0.789, 0.9196], ["N", 0.5996, 0.1964, 0.8548], ["O", 0.2888, 0.4141, 0.3164], ["O", 0.7734, 0.8667, 0.577], ["Ta", 0.387, 0.7461, 0.5205], ["Ta", 0.178, 0.1999, 0.5493], ["Lu", 0.6943, 0.6115, 0.6585], ["O", 0.5028, 0.3645, 0.177], ["Ta", 0.4337, 0.5937, 0.7635], ["O", 0.3142, 0.589, 0.6153], ["O", 0.0621, 0.7697, 0.4098], ["N", 0.099, 0.6604, 0.1027], ["O", 0.9035, 0.4837, 0.4324], ["Lu", 0.4548, 0.3202, 0.9652], ["O", 0.9526, 0.7048, 0.9169], ["O", 0.9071, 0.1244, 0.2062], ["N", 0.5955, 0.9397, 0.855], ["Ta", 0.7631, 0.0094, 0.2902], ["Lu", 0.3818, 0.7502, 0.0462], ["O", 0.6922, 0.8526, 0.3247], ["Ta", 0.0924, 0.7866, 0.9816], ["N", 0.2338, 0.8103, 0.5582], ["Lu", 0.9557, 0.3118, 0.0197], ["N", 0.9376, 0.6838, 0.6088], ["N", 0.8067, 0.0474, 0.7247], ["Lu", 0.872, 0.0559, 0.5367], ["N", 0.0844, 0.9138, 0.092], ["O", 0.8505, 0.2436, 0.8748], ["Ta", 0.2729, 0.4551, 0.4831], ["N", 0.7082, 0.091, 0.4203], ["O", 0.3417, 0.9121, 0.1293], ["O", 0.0501, 0.1223, 0.4569], ["N", 0.3699, 0.2566, 0.8045], ["N", 0.845, 0.6628, 0.2624], ["N", 0.4903, 0.0769, 0.6602], ["Lu", 0.8644, 0.7724, 0.4394], ["N", 0.4964, 0.6848, 0.9018], ["N", 0.5669, 0.8311, 0.0948], ["O", 0.4444, 0.0727, 0.2833], ["O", 0.8265, 0.4375, 0.0861], ["O", 0.019, 0.9421, 0.616], ["Lu", 0.0604, 0.2426, 0.2946], ["Lu", 0.1852, 0.6812, 0.2865], ["Lu", 0.9759, 0.1072, 0.8143], ["Ta", 0.44, 0.1046, 0.8156], ["N", 0.63, 0.5829, 0.2077], ["O", 0.0961, 0.4967, 0.6592], ["Lu", 0.7076, 0.3554, 0.812], ["Ta", 0.9469, 0.0089, 0.0911], ["O", 0.0437, 0.1382, 0.9922], ["Lu", 0.5996, 0.9022, 0.6447], ["O", 0.2942, 0.3251, 0.0624], ["Lu", 0.21, 0.3697, 0.7801], ["O", 0.9084, 0.9528, 0.3795], ["N", 0.4334, 0.1232, 0.0373], ["O", 0.4752, 0.8921, 0.4938], ["Lu", 0.1991, 0.4794, 0.0593], ["Ta", 0.7117, 0.0698, 0.8592], ["O", 0.3274, 0.5979, 0.1459], ["Lu", 0.9111, 0.6067, 0.0919], ["O", 0.8354, 0.8931, 0.1567], ["N", 0.2824, 0.3297, 0.6025], ["O", 0.8345, 0.4792, 0.7254], ["O", 0.5224, 0.2374, 0.458], ["O", 0.4428, 0.4613, 0.4737], ["O", 0.2387, 0.0455, 0.5933], ["O", 0.6589, 0.0559, 0.1644], ["Ta", 0.1057, 0.6727, 0.5762], ["O", 0.1498, 0.5713, 0.4416], ["O", 0.0572, 0.3817, 0.1598], ["O", 0.6739, 0.3351, 0.6005], ["Lu", 0.9863, 0.5683, 0.7936], ["Ta", 0.6963, 0.7559, 0.1846], ["Lu", 0.1997, 0.8988, 0.7363], ["N", 0.5126, 0.7165, 0.6521], ["N", 0.3651, 0.686, 0.3676], ["O", 0.8566, 0.2437, 0.5072], ["Ta", 0.772, 0.5341, 0.3551], ["O", 0.7557, 0.7127, 0.0309], ["O", 0.041, 0.9229, 0.8475], ["Ta", 0.6909, 0.2611, 0.4511]]}, "run_times": ["r²SCAN and HSE06 on the channel's crystal in our DFT code (4 atoms): 11 s on 16 vCPUs (Intel Xeon).", "melt, quench and vibrations of the glass with PET-MAD, 6 runs (106 atoms): 2,332 to 2,651 s each on 4 vCPUs (AMD EPYC).", "r²SCAN relaxation of the glass in our DFT code, 6 runs (106 atoms): 667 to 1,831 s each on 16 vCPUs (AMD EPYC, Intel Xeon).", "levels of the glass in our DFT code, once with HSE06 and twice with dielectric-dependent PBE0, 6 runs (106 atoms): 679 to 991 s each on 16 vCPUs (Intel Xeon).", "melt and quench of the insulator on the channel with PET-MAD, 10 runs (282 atoms): 724 to 1,543 s each on 16 vCPUs (AMD EPYC, Intel Xeon).", "r²SCAN relaxation of the stack in our DFT code, 10 runs (372 atoms): 419 to 1,287 s each on 16 vCPUs (Intel Xeon)."]}